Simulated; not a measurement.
{"formula": "Mg3ZnO4", "space_group": "Cmmm", "property": "Seebeck coefficient against doping and temperature", "of": {"carriers": "electrons"}, "method": {"name": "Boltzmann equation at a constant relaxation time, on HSE06's bands with spin–orbit coupling, as our own script fitted them to its levels and r²SCAN's", "program": "The DFT code and BoltzTraP2 26.3.1"}, "notes": ["BoltzTraP2 interpolated the bands from 607 k-points that symmetry leaves distinct, and misses further points near the edges by about 1 meV.", "Each mass is that of one parabolic band with as many electrons and the same conductivity or Seebeck coefficient.", "The values without an axis are for grains of all orientations side by side.", "While one sign of carrier conducts, the coefficient depends on how the relaxation time changes with energy, and not on its length. The second set of values has scattering in proportion to the density of states, which in doped crystals missed measurements by more, nearly always falling short, and sometimes had the wrong sign.", "The highest power factor is sought among the dopings of 10¹⁷ to 10²¹ per cm³ that give the coefficient the carriers' own sign, and leave the Fermi level within 0.5 eV of the gap.", "Doping only moves the Fermi level in the static crystal's bands, which is crude at 10²¹ per cm³. Phonon drag and polarons are left out, and whether the crystal can be so doped or so heated isn't calculated.", "The remaining notes are on the crystal's structure and ground state.", "The gap in r²SCAN is typically 20 to 30% too narrow, by our tests."], "caution": "Some of these results are doubtful; see the notes after them.", "values": {"net_doping_per_cm3": [1e+18, 1e+19, 1e+20, 1e+21], "seebeck_coefficient_microvolt_per_K": {"300 K": [-349, -165, -46, null], "600 K": [-439, -246, -89, null], "900 K": [-493, -298, -125, null]}, "seebeck_coefficient_with_scattering_by_density_of_states_microvolt_per_K": {"300 K": [-301, -126, -28, null], "600 K": [-391, -201, -58, null], "900 K": [-443, -249, -85, null]}, "seebeck_coefficient_by_axis_microvolt_per_K": {"a": {"300 K": [-349, -165, -46, null], "600 K": [-439, -246, -89, null], "900 K": [-493, -298, -125, null]}, "b": {"300 K": [-349, -165, -46, null], "600 K": [-439, -246, -89, null], "900 K": [-493, -298, -125, null]}, "c": {"300 K": [-350, -165, -47, null], "600 K": [-440, -246, -89, null], "900 K": [-493, -298, -125, null]}}, "conductivity_over_relaxation_time_1e18_per_ohm_m_s": {"300 K": [0.085, 0.84, 7.9, null], "600 K": [0.083, 0.82, 7.8, null], "900 K": [0.08, 0.8, 7.7, null]}, "conductivity_over_relaxation_time_by_axis_1e18_per_ohm_m_s": {"a": {"300 K": [0.086, 0.85, 8.0, null], "600 K": [0.084, 0.83, 7.9, null], "900 K": [0.081, 0.81, 7.7, null]}, "b": {"300 K": [0.085, 0.84, 7.8, null], "600 K": [0.082, 0.82, 7.7, null], "900 K": [0.08, 0.8, 7.6, null]}, "c": {"300 K": [0.084, 0.84, 7.8, null], "600 K": [0.082, 0.82, 7.8, null], "900 K": [0.08, 0.8, 7.6, null]}}, "fermi_level_above_the_conduction_band_bottom_eV": {"300 K": [-0.04, 0.04, 0.23, null], "600 K": [-0.13, 0.0, 0.22, null], "900 K": [-0.25, -0.06, 0.2, null]}, "conductivity_mass_in_electron_masses": {"300 K": [0.33, 0.33, 0.36, null], "600 K": [0.34, 0.34, 0.36, null], "900 K": [0.35, 0.35, 0.37, null]}, "seebeck_mass_in_electron_masses": {"300 K": [0.32, 0.33, 0.34, null], "600 K": [0.33, 0.33, 0.34, null], "900 K": [0.33, 0.33, 0.34, null]}, "highest_power_factor_over_relaxation_time_1e10_W_per_m_K2_s": {"300 K": 2.4, "600 K": 6.6, "900 K": 12}, "doping_at_that_power_factor_per_cm3": {"300 K": 2e+19, "600 K": 5e+19, "900 K": 9e+19}, "seebeck_coefficient_at_that_power_factor_microvolt_per_K": {"300 K": -131, "600 K": -130, "900 K": -134}, "gap_of_these_bands_eV": 5.29}, "structure": {"cell": {"a": 5.965, "b": 8.44, "c": 2.987}, "sites": [["Mg", "2a", 0, 0, 0], ["Mg", "4f", 0.25, 0.25, 0.5], ["Zn", "2b", 0.5, 0, 0], ["O", "4h", 0.2452, 0, 0.5], ["O", "4i", 0, 0.2473, 0]], "relaxed_in": "r²SCAN", "starting_structure": "a calculated one from the Alexandria database"}, "ground_state": {"method": "r²SCAN", "program": "dft", "energy_above_hull_meV_per_atom": 24, "magnetic_order": "none"}, "notes_on_the_results": {"notes": ["The bands are r²SCAN's, corrected by a fit to HSE06's own levels at 58 k-points. Near the edges the fit misses a point that is left out of it by about 7 meV, on average.", "The bands have a gap of 5.29 eV, against a gap of 4.21 eV in r²SCAN with spin–orbit coupling.", "Within 0.3 eV of their bottom, the conduction bands have minima at Γ (one valley).", "A null Seebeck coefficient at one doping is where the Fermi level would lie over 0.5 eV beyond the gap, which wasn't calculated."], "on_the_method": {"known_error": "In our only tests with gaps over 1 eV in r²SCAN, on three oxides and TiCoSb, whose gaps reach 2.2 eV, it fell short of all 14 measured coefficients, typically by a third."}}, "run_times": {"this_property": ["r²SCAN+SOC single point with band energies, 6 runs (8 atoms, 120 k-points): from 6 s (bands at 47 k-points) to 13 s (bands at 146 k-points) on 16 vCPUs (AMD EPYC), summing to 58 s.", "r²SCAN+SOC single point with band energies, 2 runs (8 atoms, 120 k-points): 11 s (bands at 21 k-points) and 12 s (bands at 24 k-points) on 4 vCPUs (AMD EPYC).", "Gaussian-process model of a hybrid's correction to the bands, 3 runs: 2 to 3 s each on 4 vCPUs (Intel Xeon), summing to 7 s.", "HSE06+SOC single point with band energies, 2 runs (8 atoms, 105 k-points, light settings): 50 s (bands at 15 k-points) and 58 s (bands at 19 k-points) on 16 vCPUs (AMD EPYC).", "BoltzTraP2, band interpolation and Boltzmann transport (8 atoms, 8 bands, 607 irreducible k-points): 8 s on 4 vCPUs (Intel Xeon).", "BoltzTraP2, band interpolation and search for valleys (8 atoms, 8 bands, 607 irreducible k-points): 5 s on 4 vCPUs (Intel Xeon).", "Together these used 47 vCPU-minutes."]}}